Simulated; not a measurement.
{"formula": "AgCu2NbSe4", "space_group": "P-42m", "property": "point defect", "of": {"defect": "N on Se's site"}, "method": {"name": "HSE06 supercell at one k-point, with the atoms held where r²SCAN+rVV10 left them after a search in PBEsol, and corrected for its size", "program": "VASP 6.6.1, with our DFT code for the band gap and the permittivities, and pydefect 0.10.1 for the correction"}, "notes": ["Charges from +3 to −1 were calculated, in a supercell of 48 atoms whose images lie 10.0 Å apart. There, at one mean-value k-point, away from Γ, VASP relaxed 14 defect structures with PBEsol, and then, with r²SCAN+rVV10, the best at each charge that the defect held. A relaxation stops, often at its first step in the second functional, once it is predicted to gain under 4 meV more in the first or 8 meV in the second, and that gain is counted. One that runs out of steps may have up to 50 meV left. The size correction (after Kumagai and Oba) uses a static permittivity of 6.4 to 7.2 by axis.", "Only the nearest neighbours are listed, so longer bonds may be left out.", "The remaining notes are on the crystal's structure and ground state.", "r²SCAN+rVV10 puts Cu's and Ag's filled d levels too high, so such a compound's gap is typically 0.6 to 1.1 eV too narrow, and can close."], "caution": "Some of these results are doubtful; see the notes after them.", "structure": {"cell": {"a": 5.649, "c": 6.034}, "sites": [["Ag", "1a", 0, 0, 0], ["Cu", "2f", 0.5, 0, 0.5], ["Nb", "1c", 0, 0, 0.5], ["Se", "4n", 0.2566, 0.2566, 0.274]], "relaxed_in": "r²SCAN+rVV10", "starting_structure": "a calculated one, made by putting other elements into a structure from the Materials Project or the Crystallography Open Database and relaxing it with the learned potential PET-OMat"}, "values": {"host_band_gap_eV": 2.02, "stable_charges": [0, -1], "transition_levels": [{"charges": "0/-1", "above_valence_band_eV": null, "below_conduction_band_eV": null}]}, "ground_state": {"method": "r²SCAN+rVV10", "program": "our DFT code", "energy_above_hull_meV_per_atom": 0, "magnetic_order": "none"}, "notes_on_the_results": {"notes": ["VASP then ran HSE06 on three of the defect's structures and on the perfect cell, with the atoms held. Those are the states that were stable in r²SCAN or might become so, and the hybrid hasn't tested any other charge. The valence-band top is the perfect cell's highest level, moved by r²SCAN's step from its k-point to the true top, and the gap of 2.0 eV is HSE06's by our DFT code.", "A carrier that is widely spread in r²SCAN isn't shown to be localised in the hybrid. In so small a cell its exchange with itself and the size correction then make its level too deep, so that isn't settled. In our tests such acceptors came out 0.15 to 0.35 eV deeper than measured.", "As the Fermi level rises through the gap, the defect's charge goes from 0 to −1. (0/−1) isn't settled, and came out 0.50 eV above the valence-band top and 1.52 eV below the conduction-band bottom. No positive state was found to be stable in the gap (though the crossing (+1/0) lies only 0.07 eV inside the valence band).", "Counting from the valence-band top, the study from r²SCAN+rVV10's energies, in the same gap, has (0/−1) at 0.32 eV. Not all of that study's levels are settled.", "At a charge of −1, it has 1 Nb at 1.87 Å, 2 Cu at 2.01 Å and 1 Ag at 2.32 Å, where Se had 2 Cu at 2.42 Å, 1 Nb at 2.46 Å and 1 Ag at 2.63 Å, and lies 0.6 Å off the site. At a charge of 0, with one unpaired electron and 49% of the atoms' spin on two Cu, one N and two Se, it has 1 Nb at 1.89 Å, 2 Cu at 1.98 Å and 1 Ag at 2.32 Å, where Se had 2 Cu at 2.42 Å, 1 Nb at 2.46 Å and 1 Ag at 2.63 Å, and lies 0.6 Å off the site.", "At a charge of −1, HSE06 leaves a force of 1.0 eV/Å, net of any in the perfect cell, on an atom, so that state might gain up to some tenths of an eV by relaxing."], "on_the_method": {"known_error": "Only two deep acceptors' levels were checked, which were 0.06 and 0.13 eV deeper than measured."}}, "run_times": {"this_property": ["Our DFT code, r²SCAN single point, 2 runs (8 atoms): 7 s (48 k-points) and 19 s (192 k-points) on 4 vCPUs (AMD EPYC).", "Our DFT code, r²SCAN single point with band energies, 2 runs (8 atoms, 48 k-points): 14 s (bands at 20 k-points) and 38 s (bands at 41 k-points) on 4 vCPUs.", "Our DFT code, HSE06 single point with band energies (8 atoms, 5×5×5 k-mesh, bands at 7 k-points): 2.3 min on 16 vCPUs (Intel Xeon).", "Our DFT code, r²SCAN single point with band energies (8 atoms, 5×5×5 k-mesh, bands at 4 k-points): 8 s on 4 vCPUs (AMD EPYC).", "Our DFT code, r²SCAN DFPT Γ-point phonons, permittivity and Born charges with their ground state (8 atoms, 5×5×5 k-mesh, further k-points of its own for the field's response): 36 s on 16 vCPUs (Intel Xeon).", "pydefect, finite-size charge corrections, 18 runs: 2 to 4 s each on 4 vCPUs (AMD EPYC), summing to 48 s.", "Its runs, timed or not, include those on the perfect crystal, and the semilocal search for the defect's structures."]}}